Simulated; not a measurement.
{"formula": "Ca2ZnAl3", "space_group": "Cm", "property": "relaxed structure and formation energy", "method": {"name": "r²SCAN", "program": "dft", "known_error": "On alloys and other crystals with few anions or none in our tests, it missed measured formation enthalpies by 0.05 eV per atom and volumes by 1.5% on average. Its competing phases and elements may have used any of our builds. Put on one zero, their energies agreed within 0.13 meV per atom in nine of ten, but about one magnetic run in fifty ended in another state."}, "notes": ["A learned potential took the relaxation's first steps, and DFT finished it. No distortion of lower symmetry was looked for, except any that an order of spins or orbitals brings, so the crystal may be unstable against one.", "The hull is built from a list of measured and predicted phases of these elements, in the same method. Most of those were relaxed by a learned potential and then loosely by DFT, which in a few left the potential's cell as it was.", "The states at the Fermi level are averaged over about 0.1 eV.", "A label such as Ca1 counts that element's sites, in the structure's order.", "The formation energy is relative to fcc Ca, hcp Zn and fcc Al.", "Our list of phases has no other structure of this formula, so none was compared."], "structure": {"cell": {"a": 10.722, "b": 4.548, "c": 7.443, "beta": 133.29}, "sites": [["Ca", "2a", 0, 0, 0], ["Ca", "2a", 0.095, 0, 0.5967], ["Zn", "2a", 0.3821, 0, 0.5723], ["Al", "2a", 0.3857, 0, 0.2001], ["Al", "2a", 0.7037, 0, 0.01], ["Al", "2a", 0.714, 0, 0.4002]], "relaxed_in": "r²SCAN", "before_relaxation": {"source": "a calculated one from the Alexandria database", "space_group": "Cm", "cell": {"a": 10.763, "b": 4.575, "c": 7.46, "beta": 133.29}, "sites": [["Ca", "2a", 0, 0, 0], ["Ca", "2a", 0.0966, 0, 0.5981], ["Zn", "2a", 0.3835, 0, 0.5743], ["Al", "2a", 0.3867, 0, 0.1999], ["Al", "2a", 0.7055, 0, 0.0119], ["Al", "2a", 0.7136, 0, 0.4003]]}}, "values": {"formation_energy_eV_per_atom": -0.34, "energy_above_hull_meV_per_atom": 13, "cohesive_energy_eV_per_atom": 3.08, "band_gap_eV": 0.0, "states_at_fermi_level_per_eV_per_atom": 0.37, "unenhanced_sommerfeld_coefficient_mJ_per_K2_per_mol_of_atoms": 0.86, "density_g_per_cm3": 2.85, "volume_Å3_per_atom": 22.02, "magnetic_order": "none", "dimensions_of_bonding": 3, "is_polar": true, "nearest_neighbours_Å": {"Zn–Al": 2.63, "Al–Al": 2.68, "Ca–Al": 3.12}, "neighbours": {"Ca1": "9 Al at 3.12 to 3.38 Å, 3 Zn (1 at 3.32 and 2 at 3.37 Å) and 4 Ca (1 at 3.77, 1 at 3.82 and 2 at 3.89 Å)", "Ca2": "9 Al at 3.14 to 3.40 Å, 3 Zn (2 at 3.14 and 1 at 3.21 Å) and 4 Ca (1 at 3.77, 1 at 3.82 and 2 at 3.89 Å)", "Zn": "4 Al (2 at 2.63, 1 at 2.66 and 1 at 2.80 Å) and 6 Ca at 3.14 to 3.37 Å", "Al1": "3 Al (2 at 2.68 and 1 at 2.72 Å), 1 Zn at 2.80 Å and 6 Ca at 3.14 to 3.38 Å", "Al2": "1 Zn at 2.66 Å, 3 Al (2 at 2.68 and 1 at 2.83 Å) and 6 Ca at 3.12 to 3.40 Å", "Al3": "2 Zn at 2.63 Å, 2 Al at 2.72 and 2.83 Å and 6 Ca at 3.15 to 3.39 Å"}, "lowest_mixture_of_other_formulas": [{"formula": "CaAl2", "space_group": "Fd-3m", "share_of_atoms": 0.5, "formation_energy_eV_per_atom": -0.363, "structure_is_from": "the Materials Project"}, {"formula": "CaZnAl", "space_group": "Imm2", "share_of_atoms": 0.5, "formation_energy_eV_per_atom": -0.342, "structure_is_by_analogy": true}], "energy_above_that_mixture_meV_per_atom": 13}, "notes_on_the_results": {"notes": ["The relaxed crystal is itself among the listed phases, one built by analogy with a form of Ca₂ZnGa₃.", "No moments survive from a start with parallel spins."]}, "run_times": {"relaxation_and_ground_state": ["The learned potential PET-MAD, first guess at the structure, which DFT may not use (6 atoms): 12 s on 4 vCPUs (Intel Xeon).", "r²SCAN single point, 4 runs (6 atoms): from 8 s (72 k-points, spin-polarised) to 33 s (768 k-points) on 4 vCPUs (AMD EPYC), summing to 63 s.", "r²SCAN relaxation (6 atoms, 288 k-points, 4 steps): 9 s on 16 vCPUs (AMD EPYC).", "r²SCAN single point with band energies (6 atoms, 360 k-points, bands at 468 k-points): 11 s on 16 vCPUs (AMD EPYC).", "Together these used 10 vCPU-minutes."]}}